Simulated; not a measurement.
{"formula": "Ag4BiF7", "space_group": "C2/m", "property": "orbital make-up of the electronic states", "method": {"name": "r²SCAN+rVV10, with Löwdin's projections of the states", "program": "our DFT code", "known_error": "In our tests on 61 crystals, our DFT code and VASP agreed within 0.05 eV on a centre and 1 point on a share nine times in ten, but another choice of orbitals often changes a share by 10 to 60% of itself, and typically moves a centre by 0.1 eV, or by 0.3 for an early metal's d and 0.7 for a metal's p."}, "notes": ["Our DFT code projects the states on free atoms' orbitals, made orthogonal by Löwdin's method, and our own script averages over energy, so counts and shares are approximate.", "A shell's centre is the mean energy of the middle 80% of its filled states, over all its element's atoms, and its marks are the means around their 10% and 90% points. Its count includes its share of the bonds, so a formally empty shell has one too.", "What a shell has below the lowest energy that is counted, as in the 2s bands of N, O and F, is left out, so its count can be short.", "Energies are from the valence-band top, and states are counted down to −12 eV, or −17 for Bi 6s. A shell may have gaps between its marks, so its centre is a mean and needn't be a level. Weight in a distant band can pull a mark far out, and the centre too.", "The shares of the highest filled and the lowest empty state are means over any states that are degenerate with them. Those within 0.3 eV can differ, since a flatter band nearby can outweigh that state.", "These states are calculated without spin–orbit coupling, which would split Bi 6p.", "The remaining notes are on the crystal's structure and ground state.", "r²SCAN+rVV10 puts Cu's and Ag's filled d levels too high, so such a compound's gap is typically 1 to 2 eV too narrow, and can close."], "caution": "Some of these results are doubtful; see the notes after them.", "structure": {"cell": {"a": 15.669, "b": 4.375, "c": 5.393, "beta": 99.38}, "sites": [["Ag", "4i", 0.2777, 0, 0.7978], ["Ag", "4i", 0.4029, 0, 0.4409], ["Bi", "2a", 0, 0, 0], ["F", "2b", 0, 0.5, 0], ["F", "4i", 0.0744, 0, 0.3921], ["F", "4i", 0.1284, 0, 0.876], ["F", "4i", 0.2583, 0, 0.2937]], "relaxed_in": "r²SCAN+rVV10", "starting_structure": "a calculated one from the Alexandria database"}, "values": {"filled_shells": {"Ag 4d": {"electrons_per_atom": 9.9, "centre_eV": -1.73, "lower_mark_eV": -3.6, "upper_mark_eV": -0.7}, "Bi 6s": {"electrons_per_atom": 1.8, "centre_eV": -8.1, "lower_mark_eV": -11.1, "upper_mark_eV": -1.1}, "Bi 6p": {"electrons_per_atom": 1.0, "centre_eV": -5.54, "lower_mark_eV": -7.1, "upper_mark_eV": -2.8}, "F 2p": {"electrons_per_atom": 5.7, "centre_eV": -4.04, "lower_mark_eV": -5.8, "upper_mark_eV": -1.6}}, "shares_within_0.3_eV_of_the_valence_band_top_percent": {"Ag 4d": 65, "F 2p": 30, "Bi 6s": 2, "the rest": 3}, "shares_within_0.3_eV_of_the_conduction_band_bottom_percent": {"F 2p": 12, "Ag 4d": 6, "Bi 6s": 5, "Bi 6p": 2, "the rest": 75}, "shares_of_the_highest_filled_state_percent": {"Ag 4d": 64, "F 2p": 33, "the rest": 2}, "shares_of_the_lowest_empty_state_percent": {"F 2p": 12, "Bi 6s": 8, "Ag 4d": 6, "the rest": 74}}, "ground_state": {"method": "r²SCAN+rVV10", "program": "our DFT code", "energy_above_hull_meV_per_atom": 152, "magnetic_order": "none"}, "notes_on_the_results": {"notes": ["The rest of the states lies in shells that aren't named, such as most elements' outer s, or in no orbital, as between the atoms. At the conduction-band bottom it is so large that the named shells are a poor description. Most metals' empty p shells aren't projected on, so their neighbours' counts and shares take in part of that weight.", "The remaining notes are on the crystal's structure and ground state.", "The crystal's relaxation moved far from the starting structure.", "The crystal's strongest bonds, judged by their lengths, formed layers before its relaxation, and now form a three-dimensional network."]}, "run_times": {"this_property": ["Our DFT code, r²SCAN+rVV10 single point with density of states (12 atoms, 180 k-points, 1,859-point k-mesh for the density of states): 33 s on 16 vCPUs (AMD EPYC)."]}}